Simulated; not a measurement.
{"series": "Te on P in BP", "what_changes": "the dopant's concentration, and with it the shape of its ordered array", "about": "These values are gathered from the members' own records, and the series may have further members that aren't given here. A pair of members is compared in the methods that have both. The methods disagree on it if two put it in opposite orders, each by more than any stated margin, and it's otherwise too close to tell if one is within that margin. Signs are counted likewise. A percentage is null where the mean size is within the margin. Agreement between methods doesn't show that they're right.", "quantities": [{"quantity": "free electrons for each dopant, with holes negative", "methods_and_checks": ["Plane-wave PAW calculations in VASP 6.6.1 (our patched build) of ordered supercells with the undoped lattice, on r²SCAN's structures (with rVV10 in a layered host), with no spin–orbit coupling. Our own script unfolds their bands onto the host's."], "members": [{"member": "1.56% of the P sites (6.7×10²⁰ cm⁻³)", "HSE06": 1.0, "r²SCAN": 1.0, "TASK": 1.0, "LAK": 1.0}, {"member": "3.12% of the P sites (1.3×10²¹ cm⁻³)", "HSE06": 1.0, "r²SCAN": 1.0, "TASK": 1.0, "LAK": 1.0}, {"member": "6.25% of the P sites (2.7×10²¹ cm⁻³)", "HSE06": 1.0, "r²SCAN": 1.0, "TASK": 1.0, "LAK": 1.0}], "agreement": {"margin": 0.15, "all methods": {"on_each_member's_sign": {"agree": 3, "disagree": 0}, "on_each_pair's_order": {"agree": 0, "disagree": 0, "too_close_to_tell": 3}}, "r²SCAN against HSE06": {"on_each_member's_sign": {"agree": 3, "disagree": 0}, "on_each_pair's_order": {"agree": 0, "disagree": 0, "too_close_to_tell": 3}, "mean_difference": 0.0, "mean_absolute_difference_as_percent_of_the_mean_size": 0.0, "mean_absolute_difference_in_changes_between_members_as_percent_of_their_mean_size": null}, "TASK against HSE06": {"on_each_member's_sign": {"agree": 3, "disagree": 0}, "on_each_pair's_order": {"agree": 0, "disagree": 0, "too_close_to_tell": 3}, "mean_difference": 0.0, "mean_absolute_difference_as_percent_of_the_mean_size": 0.0, "mean_absolute_difference_in_changes_between_members_as_percent_of_their_mean_size": null}, "LAK against HSE06": {"on_each_member's_sign": {"agree": 3, "disagree": 0}, "on_each_pair's_order": {"agree": 0, "disagree": 0, "too_close_to_tell": 3}, "mean_difference": 0.0, "mean_absolute_difference_as_percent_of_the_mean_size": 0.0, "mean_absolute_difference_in_changes_between_members_as_percent_of_their_mean_size": null}}}, {"quantity": "the change in the gap between the host's band edges, at the undoped lattice, in eV", "methods_and_checks": ["Plane-wave PAW calculations in VASP 6.6.1 (our patched build) of ordered supercells with the undoped lattice, on r²SCAN's structures (with rVV10 in a layered host), with no spin–orbit coupling. Our own script unfolds their bands onto the host's. None of these functionals has the carriers' dynamical screening, which narrows a real doped crystal's gap, and only the hybrid has part of their exchange. The gap's narrowing by carriers missed our check: for Si in β-Ga₂O₃ and Zn in GaAs, HSE06 gave only about 12% of that inferred from measurements, and the meta-GGAs about 5%. For 11 isovalent dopants in tetrahedral hosts and In₂O₃, HSE06's change of gap, with the lattice free, always had the measured sign, and a median error of 0.02 eV, or 18% (15 to 34% in the meta-GGAs). It missed our check on the differences between one host's dopants. The array's shape matters. For 147 dopants in two shapes of cell, scaled to one concentration, r²SCAN's change of gap differed by a median of 0.012 eV (28% of it), and for one in ten by over 0.04 eV, or more than its own size. The edges are the host's own, at Γ and at 0.82 of the way from Γ to X, and each is the mean of any states that the dopant splits, at one k-point of the cell. Its own states, a split-off one or another valley may lie further into the gap."], "members": [{"member": "1.56% of the P sites (6.7×10²⁰ cm⁻³)", "HSE06": -0.054, "r²SCAN": -0.034, "TASK": -0.036, "LAK": -0.041}, {"member": "3.12% of the P sites (1.3×10²¹ cm⁻³)", "HSE06": -0.079, "r²SCAN": -0.05, "TASK": -0.057, "LAK": -0.062}, {"member": "6.25% of the P sites (2.7×10²¹ cm⁻³)", "HSE06": -0.149, "r²SCAN": -0.085, "TASK": -0.098, "LAK": -0.11}], "agreement": {"margin": 0.01, "all methods": {"on_each_member's_sign": {"agree": 3, "disagree": 0}, "on_each_pair's_order": {"agree": 3, "disagree": 0}}, "r²SCAN against HSE06": {"on_each_member's_sign": {"agree": 3, "disagree": 0}, "on_each_pair's_order": {"agree": 3, "disagree": 0}, "mean_difference": 0.0377, "mean_absolute_difference_as_percent_of_the_mean_size": 40.1, "mean_absolute_difference_in_changes_between_members_as_percent_of_their_mean_size": 46.3}, "TASK against HSE06": {"on_each_member's_sign": {"agree": 3, "disagree": 0}, "on_each_pair's_order": {"agree": 3, "disagree": 0}, "mean_difference": 0.0303, "mean_absolute_difference_as_percent_of_the_mean_size": 32.3, "mean_absolute_difference_in_changes_between_members_as_percent_of_their_mean_size": 34.7}, "LAK against HSE06": {"on_each_member's_sign": {"agree": 3, "disagree": 0}, "on_each_pair's_order": {"agree": 3, "disagree": 0}, "mean_difference": 0.023, "mean_absolute_difference_as_percent_of_the_mean_size": 24.5, "mean_absolute_difference_in_changes_between_members_as_percent_of_their_mean_size": 27.4}}}, {"quantity": "the change in the gap once the lattice is free, in eV", "methods_and_checks": ["Plane-wave PAW calculations in VASP 6.6.1 (our patched build) of ordered supercells with the undoped lattice, on r²SCAN's structures (with rVV10 in a layered host), with no spin–orbit coupling. Our own script unfolds their bands onto the host's. None of these functionals has the carriers' dynamical screening, which narrows a real doped crystal's gap, and only the hybrid has part of their exchange. The gap's narrowing by carriers missed our check: for Si in β-Ga₂O₃ and Zn in GaAs, HSE06 gave only about 12% of that inferred from measurements, and the meta-GGAs about 5%. For 11 isovalent dopants in tetrahedral hosts and In₂O₃, HSE06's change of gap, with the lattice free, always had the measured sign, and a median error of 0.02 eV, or 18% (15 to 34% in the meta-GGAs). It missed our check on the differences between one host's dopants. The array's shape matters. For 147 dopants in two shapes of cell, scaled to one concentration, r²SCAN's change of gap differed by a median of 0.012 eV (28% of it), and for one in ten by over 0.04 eV, or more than its own size. The edges are the host's own, at Γ and at 0.82 of the way from Γ to X, and each is the mean of any states that the dopant splits, at one k-point of the cell. Its own states, a split-off one or another valley may lie further into the gap. To that is added the undoped host's change of gap, in r²SCAN, under the strain that would free the doped cell."], "members": [{"member": "1.56% of the P sites (6.7×10²⁰ cm⁻³)", "HSE06": -0.044, "r²SCAN": -0.024, "TASK": -0.026, "LAK": -0.032}, {"member": "3.12% of the P sites (1.3×10²¹ cm⁻³)", "HSE06": -0.059, "r²SCAN": -0.03, "TASK": -0.037, "LAK": -0.042}, {"member": "6.25% of the P sites (2.7×10²¹ cm⁻³)", "HSE06": -0.108, "r²SCAN": -0.045, "TASK": -0.058, "LAK": -0.07}], "agreement": {"margin": 0.01, "all methods": {"on_each_member's_sign": {"agree": 3, "disagree": 0}, "on_each_pair's_order": {"agree": 2, "disagree": 0, "too_close_to_tell": 1}}, "r²SCAN against HSE06": {"on_each_member's_sign": {"agree": 3, "disagree": 0}, "on_each_pair's_order": {"agree": 2, "disagree": 0, "too_close_to_tell": 1}, "mean_difference": 0.0373, "mean_absolute_difference_as_percent_of_the_mean_size": 53.1, "mean_absolute_difference_in_changes_between_members_as_percent_of_their_mean_size": 67.2}, "TASK against HSE06": {"on_each_member's_sign": {"agree": 3, "disagree": 0}, "on_each_pair's_order": {"agree": 3, "disagree": 0}, "mean_difference": 0.03, "mean_absolute_difference_as_percent_of_the_mean_size": 42.7, "mean_absolute_difference_in_changes_between_members_as_percent_of_their_mean_size": 50.0}, "LAK against HSE06": {"on_each_member's_sign": {"agree": 3, "disagree": 0}, "on_each_pair's_order": {"agree": 2, "disagree": 0, "too_close_to_tell": 1}, "mean_difference": 0.0223, "mean_absolute_difference_as_percent_of_the_mean_size": 31.8, "mean_absolute_difference_in_changes_between_members_as_percent_of_their_mean_size": 40.6}}}, {"quantity": "the Fermi level's depth into the conduction band, in eV", "methods_and_checks": ["Plane-wave PAW calculations in VASP 6.6.1 (our patched build) of ordered supercells with the undoped lattice, on r²SCAN's structures (with rVV10 in a layered host), with no spin–orbit coupling. Our own script unfolds their bands onto the host's. The rise of the absorption edge, or of the Fermi level over the valence edge, missed our check: for 10 donors in oxides and GaN, HSE06's was always above the measured one, by a median of 0.24 eV, or 82%, and the meta-GGAs' by 0.23 to 0.29 eV. It had the right order in 39 of the 41 pairs of one lab's samples that differ by over 0.05 eV. Between two shapes of cell, for 120 donors and acceptors in r²SCAN, the dopant's effect on the Fermi level differed by a median of 0.006 eV (2% of its depth), and for one in ten by over 0.04 eV (9%). Its effect on the mass differed by under 4% of the mass for nine in ten."], "members": [{"member": "1.56% of the P sites (6.7×10²⁰ cm⁻³)", "HSE06": 0.2, "r²SCAN": 0.192, "TASK": 0.198, "LAK": 0.187}, {"member": "3.12% of the P sites (1.3×10²¹ cm⁻³)", "HSE06": 0.307, "r²SCAN": 0.301, "TASK": 0.316, "LAK": 0.292}, {"member": "6.25% of the P sites (2.7×10²¹ cm⁻³)", "HSE06": 0.489, "r²SCAN": 0.471, "TASK": 0.502, "LAK": 0.466}], "agreement": {"margin": 0.03, "all methods": {"on_each_member's_sign": {"agree": 3, "disagree": 0}, "on_each_pair's_order": {"agree": 3, "disagree": 0}}, "r²SCAN against HSE06": {"on_each_member's_sign": {"agree": 3, "disagree": 0}, "on_each_pair's_order": {"agree": 3, "disagree": 0}, "mean_difference": -0.0107, "mean_absolute_difference_as_percent_of_the_mean_size": 3.2, "mean_absolute_difference_in_changes_between_members_as_percent_of_their_mean_size": 4.2}, "TASK against HSE06": {"on_each_member's_sign": {"agree": 3, "disagree": 0}, "on_each_pair's_order": {"agree": 3, "disagree": 0}, "mean_difference": 0.00667, "mean_absolute_difference_as_percent_of_the_mean_size": 2.4, "mean_absolute_difference_in_changes_between_members_as_percent_of_their_mean_size": 5.2}, "LAK against HSE06": {"on_each_member's_sign": {"agree": 3, "disagree": 0}, "on_each_pair's_order": {"agree": 3, "disagree": 0}, "mean_difference": -0.017, "mean_absolute_difference_as_percent_of_the_mean_size": 5.1, "mean_absolute_difference_in_changes_between_members_as_percent_of_their_mean_size": 3.5}}}, {"quantity": "the electrons' optical mass, in free electron masses", "methods_and_checks": ["Plane-wave PAW calculations in VASP 6.6.1 (our patched build) of ordered supercells with the undoped lattice, on r²SCAN's structures (with rVV10 in a layered host), with no spin–orbit coupling. Our own script unfolds their bands onto the host's. The masses missed our check against measured plasma energies: for 10 pairs of host and dopant, HSE06's median error was 32%, and the meta-GGAs' 19 to 34%. In HSE06, Mo in In₂O₃ got no mass, and counts as a miss. P in Ge was within 1%, Sn in In₂O₃ about 10% too light, C in GaAs 45% too heavy, and Nb in SrTiO₃ 65% too light. Two labs' masses for Al in ZnO themselves differ by a factor of 1.8. Between two shapes of cell, for 120 donors and acceptors in r²SCAN, the dopant's effect on the Fermi level differed by a median of 0.006 eV (2% of its depth), and for one in ten by over 0.04 eV (9%). Its effect on the mass differed by under 4% of the mass for nine in ten."], "members": [{"member": "1.56% of the P sites (6.7×10²⁰ cm⁻³)", "HSE06": 0.367, "r²SCAN": 0.375, "TASK": 0.351, "LAK": 0.377}, {"member": "3.12% of the P sites (1.3×10²¹ cm⁻³)", "HSE06": 0.409, "r²SCAN": 0.415, "TASK": 0.388, "LAK": 0.418}, {"member": "6.25% of the P sites (2.7×10²¹ cm⁻³)", "HSE06": 0.426, "r²SCAN": 0.443, "TASK": 0.416, "LAK": 0.451}], "agreement": {"margin": 0.03, "all methods": {"on_each_member's_sign": {"agree": 3, "disagree": 0}, "on_each_pair's_order": {"agree": 2, "disagree": 0, "too_close_to_tell": 1}}, "r²SCAN against HSE06": {"on_each_member's_sign": {"agree": 3, "disagree": 0}, "on_each_pair's_order": {"agree": 2, "disagree": 0, "too_close_to_tell": 1}, "mean_difference": 0.0103, "mean_absolute_difference_as_percent_of_the_mean_size": 2.6, "mean_absolute_difference_in_changes_between_members_as_percent_of_their_mean_size": 18.6}, "TASK against HSE06": {"on_each_member's_sign": {"agree": 3, "disagree": 0}, "on_each_pair's_order": {"agree": 2, "disagree": 0, "too_close_to_tell": 1}, "mean_difference": -0.0157, "mean_absolute_difference_as_percent_of_the_mean_size": 3.9, "mean_absolute_difference_in_changes_between_members_as_percent_of_their_mean_size": 18.6}, "LAK against HSE06": {"on_each_member's_sign": {"agree": 3, "disagree": 0}, "on_each_pair's_order": {"agree": 2, "disagree": 0, "too_close_to_tell": 1}, "mean_difference": 0.0147, "mean_absolute_difference_as_percent_of_the_mean_size": 3.7, "mean_absolute_difference_in_changes_between_members_as_percent_of_their_mean_size": 27.1}}}, {"quantity": "the electrons' optical mass over that of the undoped host's rigid bands with as many, less one, in %", "methods_and_checks": ["Plane-wave PAW calculations in VASP 6.6.1 (our patched build) of ordered supercells with the undoped lattice, on r²SCAN's structures (with rVV10 in a layered host), with no spin–orbit coupling. Our own script unfolds their bands onto the host's. Between two shapes of cell, for 120 donors and acceptors in r²SCAN, the dopant's effect on the Fermi level differed by a median of 0.006 eV (2% of its depth), and for one in ten by over 0.04 eV (9%). Its effect on the mass differed by under 4% of the mass for nine in ten."], "members": [{"member": "1.56% of the P sites (6.7×10²⁰ cm⁻³)", "HSE06": 0.0, "r²SCAN": 0.0, "TASK": 0.0, "LAK": 0.0}, {"member": "3.12% of the P sites (1.3×10²¹ cm⁻³)", "HSE06": 0.0, "r²SCAN": 1.0, "TASK": 1.0, "LAK": 1.0}, {"member": "6.25% of the P sites (2.7×10²¹ cm⁻³)", "HSE06": -2.0, "r²SCAN": 0.0, "TASK": 0.0, "LAK": 0.0}], "agreement": {"margin": 8.0, "all methods": {"on_each_member's_sign": {"agree": 0, "disagree": 0, "too_close_to_tell": 3}, "on_each_pair's_order": {"agree": 0, "disagree": 0, "too_close_to_tell": 3}}, "r²SCAN against HSE06": {"on_each_member's_sign": {"agree": 0, "disagree": 0, "too_close_to_tell": 3}, "on_each_pair's_order": {"agree": 0, "disagree": 0, "too_close_to_tell": 3}, "mean_difference": 1.0, "mean_absolute_difference_as_percent_of_the_mean_size": null, "mean_absolute_difference_in_changes_between_members_as_percent_of_their_mean_size": null}, "TASK against HSE06": {"on_each_member's_sign": {"agree": 0, "disagree": 0, "too_close_to_tell": 3}, "on_each_pair's_order": {"agree": 0, "disagree": 0, "too_close_to_tell": 3}, "mean_difference": 1.0, "mean_absolute_difference_as_percent_of_the_mean_size": null, "mean_absolute_difference_in_changes_between_members_as_percent_of_their_mean_size": null}, "LAK against HSE06": {"on_each_member's_sign": {"agree": 0, "disagree": 0, "too_close_to_tell": 3}, "on_each_pair's_order": {"agree": 0, "disagree": 0, "too_close_to_tell": 3}, "mean_difference": 1.0, "mean_absolute_difference_as_percent_of_the_mean_size": null, "mean_absolute_difference_in_changes_between_members_as_percent_of_their_mean_size": null}}}, {"quantity": "the lattice's mean linear strain over the dopants' density, in Å³", "methods_and_checks": ["r²SCAN in VASP 6.6.1 (our patched build): the stress of an ordered supercell, relaxed at the undoped lattice, over the host's stiffness. Against measured lattices, for 17 dopants in Si, Ge, diamond, GaAs, GaSb and two oxides, the median error in the strain over the dopants' density was 0.25 Å³, or 9%, with every sign right, which passed our check. In those oxides, Nb's in SrTiO₃ was 1% too large, and Sn's in In₂O₃ 37% too small. It has no layered host."], "members": [{"member": "1.56% of the P sites (6.7×10²⁰ cm⁻³)", "r²SCAN": 3.57}, {"member": "3.12% of the P sites (1.3×10²¹ cm⁻³)", "r²SCAN": 3.6}, {"member": "6.25% of the P sites (2.7×10²¹ cm⁻³)", "r²SCAN": 3.64}]}]}